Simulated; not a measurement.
{"formula": "Mg4W2O9", "space_group": "C2/c", "property": "lattice thermal conductivity", "of": {"temperature_K": 300}, "method": {"name": "the phonons' Boltzmann equation with three-phonon, four-phonon and isotope scattering but none by spins, and wave-like tunnelling between branches, on forces from r²SCAN+U", "program": "The DFT code, phono3py 4.13 and FourPhonon 1.3, with our own scripts for the force constants", "known_error": "Our test against measurement left out runs that failed such a check."}, "notes": ["The crystal is taken as perfectly ordered, and any mixing of its elements on one kind of site, as in a solid solution, would usually lower the conductivity, and greatly if their masses differ widely.", "The forces are those of the ferromagnetic state that was calculated, at 0 K. Heat that the spins carry is left out, and so is their scattering of phonons. That scattering would lower the lattice's part, above all where the spins are disordered. In our test at 300 K, MnF₂, MnO and MnTe, and NiO and Fe₂O₃ with a U, came out at 0.7 to 1.4 times their measured conductivities, but Cr₂O₃ at 3.4 times.", "An element's sites are numbered in the order in which the structure lists them.", "Wavevectors q are in the reciprocal axes of the conventional cell.", "The values leave out spin–orbit coupling.", "The remaining notes are on the crystal's structure and ground state.", "The gap in r²SCAN+U may be too narrow, but a U on Mo or W can also open a gap in a crystal that is really a metal.", "The magnetic orders were compared without spin–orbit coupling, which is strong on W, and can change which is lowest.", "r²SCAN+U can choose the wrong magnetic order, or give one to a crystal that really has none.", "A U can give moments to a compound with one d electron that really has none, as it does the metal SrVO₃, and VO₂, whose ions really pair."], "caution": "Some of these results are doubtful; see the notes after them.", "values": {"conductivity_W_per_m_K": null}, "structure": {"cell": {"a": 8.996, "b": 5.123, "c": 13.932, "beta": 90.87}, "sites": [["Mg", "8f", 0.1694, 0.0043, 0.3109], ["Mg", "8f", 0.1724, 0.0027, 0.5177], ["W", "8f", 0.0031, 0.493, 0.6444], ["O", "4e", 0, 0.2174, 0.25], ["O", "8f", 0.0119, 0.1749, 0.9137], ["O", "8f", 0.1481, 0.3564, 0.751], ["O", "8f", 0.1549, 0.301, 0.4165], ["O", "8f", 0.1741, 0.3466, 0.0857]], "relaxed_in": "r²SCAN+U (U = 3 eV on W)", "starting_structure": "a calculated one from the Alexandria database"}, "ground_state": {"method": "r²SCAN+U", "program": "dft", "energy_above_hull_meV_per_atom": 64, "magnetic_order": "ferromagnetic", "kind_of_order_is_decided_in_this_method": false}, "notes_on_the_results": {"notes": ["The conductivity isn't settled, since the fitted force constants miss the cubic forces by 28.3%, where the limit is 25%. That is a failure of the fit, which in a magnet or a metal can come of the electrons changing their state as the atoms move.", "The solution itself came to 4.95 W/(m K), as a mean over directions. That and the figures below may be far off, and count as no values. The force constants were fitted to the forces in 70 randomly displaced supercells, with Born charges found by perturbation theory with PBEsol+U, on the crystal as relaxed in that, with a U of 6.2 eV on W.", "By direction, the solution came to 4.88 W/(m K) along a, 5.50 along b and 4.46 along c.", "The heat capacity is 2.89 MJ/(m³ K). In displacements as large as classical thermal motion's, the cubic forces are 17% of the harmonic ones. The strongest bonds set that figure, which says little of a loosely held atom. Over all the modes, most of which carry little heat, the phonons' widths are on average 1.9% of their frequencies. Four-phonon collisions make 4% of the scattering of those that carry the heat.", "Half of the heat is carried by phonons below 64 cm⁻¹, and nine tenths below 178, in a spectrum that reaches 843. Half is carried by free paths of over 40 nm, in modes that hold 0.62% of the heat capacity. Half is carried by phonons that are faster than 3.2 km/s, and half by those that live longer than 9.9 ps. These medians follow whichever modes still carry the heat, so more scattering can raise them.", "By frequency, in steps of 50 cm⁻¹ from zero, the shares of the heat are 32, 49, 9, 2, 2 and 2%, with 5% above 300. By branch, counted from the lowest at each wavevector, the first 6 carry 18, 28, 16, 9, 9 and 2%, and the other 84 together 17%.", "These are the 8 modes with the largest shares of the heat on this mesh of 210 wavevectors, each with its number of equivalent wavevectors, its frequency, speed and lifetime, and their joint share: branch 3 at q = (0, 1/7, 0), ×2, 64 cm⁻¹, 6.4 km/s, 21 ps, 5.3%; branch 2 at q = (0, 1/7, 1/3), ×4, 47 cm⁻¹, 3.5 km/s, 33 ps, 3.7%; branch 3 at q = (1/5, 0, 0), ×2, 47 cm⁻¹, 6.1 km/s, 21 ps, 3.5%; branch 5 at q = (0, 1/7, 1/3), ×4, 76 cm⁻¹, 5.4 km/s, 10.0 ps, 2.7%; branch 2 at q = (1/5, 0, 0), ×2, 23 cm⁻¹, 3.2 km/s, 52 ps, 2.3%; branch 2 at q = (1/5, 0, −1/3), ×2, 40 cm⁻¹, 3.5 km/s, 40 ps, 2.2%; branch 1 at q = (0, 0, 1/3), ×2, 26 cm⁻¹, 3.3 km/s, 32 ps, 1.9%; branch 3 at q = (1/5, 1/7, 0), ×4, 77 cm⁻¹, 5.0 km/s, 7.8 ps, 1.8%. The modes nearest Γ also stand for the longer waves that the mesh misses, so their shares, and those of the lowest frequencies, depend on the mesh.", "It would be 3% higher without four-phonon scattering, 1% higher with one isotope of each element, and the same by relaxation times, which treat every collision as resisting the flow. Tunnelling between modes gives 11% of it, or 0.55 W/(m K), which is left out of the shares of the heat above. Our own correction for the longest sound waves, which phono3py's mesh samples poorly, gives 16% of the conductivity. In grains of 100 nm, whose walls scatter every phonon, it is 3.51 W/(m K), or 71% as much. That includes 0.55 W/(m K) of tunnelling, which was calculated again with the walls' scattering added to the modes' widths. Of the heat in those grains, tunnelling aside, half is carried below 76 cm⁻¹ and nine tenths below 251, and the lowest three branches carry 53%. With tunnelling, the conductivity within such a grain is 3.55 W/(m K) along a, 3.89 along b and 3.10 along c. Tunnelling isn't calculated again for the mean values without four-phonon scattering and with one isotope of each element, but is held at 0.55 W/(m K).", "By the fitted force constants, the lowest optical mode at Γ is 72 cm⁻¹, moving the atoms mostly along b, with 69% of its kinetic energy on W, 17% on O and 14% on Mg (12% on Mg2); and the lowest mode of the waves that double the cell, at q = (0, 0, 1/2), is 39 cm⁻¹, with 61% of its kinetic energy on W, 24% on O and 15% on Mg. Under 40 cm⁻¹ the fit can be off by tens of cm⁻¹, and can hide a weak instability. A mode can be low because its atoms are heavy, so these shares needn't show which atom is held most loosely.", "A separate calculation of its harmonic spectrum, by frozen waves, found no imaginary mode at its own wavevectors.", "The remaining notes are on the crystal's structure and ground state.", "The lowest calculated mixture of competing phases rests on the fitted energy of W, with which that metal's compounds are usually off by 0.1 eV for each of its atoms, and seldom by over 0.3. Alloys and other metal-rich compounds of W are left out in r²SCAN+U, and one of them might lower the mixture.", "The magnetic order is undecided, since the lowest states are too close to rank with confidence.", "The gap depends on the order: in r²SCAN+U and on the same k-points, another state, with opposed spins and no net moment, has a gap that is 0.08 eV wider.", "A U works against bonds between atoms of Mo or W, and favours moments in their place. In this crystal, atoms of Mo or W have moments, and their polyhedra share edges or faces. Not all such neighbours really bond. But if these do, their moments, their couplings and the gap may be false, and a form with shorter bonds may be more stable. An oxide may also seem much more stable than it is: of 36 with such moments, the U lowered the energy above the hull in 28, and by over 100 meV per atom in 11."]}, "run_times": {"this_property": ["Drawing of randomly displaced supercells: 4 s on 4 vCPUs (Intel Xeon).", "r²SCAN+U single point, 43 runs (spin-polarised): from 43 s (90 atoms, 2×2×2 k-mesh) to 15 min (150 atoms, 12 k-points) on 16 vCPUs, summing to 2.1 h.", "r²SCAN+U single point, 22 runs (spin-polarised): from 1.8 min (90 atoms, 2×2×2 k-mesh) to 18 min (90 atoms, 16 k-points) on 4 vCPUs, summing to 2.6 h.", "r²SCAN+U single point, 9 runs (spin-polarised): from 6 s (90 atoms, 16 k-points) to 9 s (150 atoms, 8 k-points) on one H100 GPU, summing to 68 s.", "PBEsol+U single point, 2 runs (30 atoms, 30 k-points, spin-polarised): 16 to 21 s each on 4 vCPUs (Intel Xeon 6975P-C).", "PBEsol+U search for the lowest filling of the orbitals (30 atoms, 9 k-points, spin-polarised, light settings): 2.9 min on 4 vCPUs (Intel Xeon 6975P-C).", "PBEsol+U relaxation, 2 runs (30 atoms, spin-polarised): 55 s (120 k-points, 2 steps) and 2.2 min (30 k-points, 11 steps) on 4 vCPUs (Intel Xeon 6975P-C).", "PBEsol+U single point with band energies, 3 runs (30 atoms, 120 k-points, spin-polarised): from 81 s (bands at 79 k-points) to 2.2 min (bands at 30 k-points) on 4 vCPUs, summing to 5.0 min.", "PBEsol+U DFPT permittivity and Born charges with their ground state (30 atoms, 48 k-points, further k-points of its own for the field's response, spin-polarised): 8 s on one H100 GPU.", "phono3py and FourPhonon, phonon Boltzmann transport with three-phonon scattering and randomly sampled four-phonon processes, after a fit of force constants to given forces (30 atoms, 210 three-phonon q-points): 18 min on 16 vCPUs (AMD EPYC).", "Together these used 49 vCPU-hours and 76 s of an H100."]}}